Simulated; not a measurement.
{"formula": "Ca3LaFe4O12", "space_group": "Pm", "property": "electric field gradients and quadrupole couplings", "method": {"name": "r²SCAN+U (U = 2.5 eV on Fe)", "program": "dft", "known_error": "In our tests on 74 crystals, none a known magnet or with a U, 83 quadrupole couplings lay typically 10% from the measured ones, but small ones can be far off, and in four salts with nearly degenerate d orbitals Fe's Mössbauer splittings were mostly 1.6 to 3 times too large."}, "notes": ["The gradients are for atoms at rest. Vzz is the tensor's principal value of largest size. A coupling is the size of eQVzz/h, for the isotope's tabulated quadrupole moment Q (Stone, IAEA, INDC(NDS)-0833, 2021). A site's number counts its element's sites in the structure's order.", "The gradients are those of the magnetic state, whose order, uneven filling of the orbitals or slight distortion can give a site a gradient or an asymmetry that the structure's symmetry forbids. Where it makes a site's atoms differ, the largest is given. An NQR line leaves out the hyperfine field of that order, which would split it.", "The remaining notes are on the crystal's structure and ground state.", "r²SCAN+U can choose the wrong magnetic order, or give one to a crystal that really has none."], "caution": "Some of these results are doubtful; see the notes after them.", "values": {"sites": {"Ca1": {"Vzz_1e21_V_per_m2": -1.54, "asymmetry": 0.3, "isotope": "43Ca", "quadrupole_coupling_size_MHz": 1.52, "highest_NQR_line_MHz": 0.323}, "Ca2": {"Vzz_1e21_V_per_m2": -2.36, "asymmetry": 0.1, "isotope": "43Ca", "quadrupole_coupling_size_MHz": 2.33, "highest_NQR_line_MHz": 0.498}, "Ca3": {"Vzz_1e21_V_per_m2": -2.35, "asymmetry": 0.49, "isotope": "43Ca", "quadrupole_coupling_size_MHz": 2.32, "highest_NQR_line_MHz": 0.484}, "La": {"Vzz_1e21_V_per_m2": -7.17, "asymmetry": 0.83, "Vzz_axis": "at 39° to its shortest bond (to O)", "isotope": "139La", "quadrupole_coupling_size_MHz": 35.7, "highest_NQR_line_MHz": 7.08}, "Fe1": {"Vzz_1e21_V_per_m2": -2.62, "asymmetry": 0.27}, "Fe2": {"Vzz_1e21_V_per_m2": -0.76, "asymmetry": 0.61}, "O1": {"Vzz_1e21_V_per_m2": 6.76, "asymmetry": 0.12, "isotope": "17O", "quadrupole_coupling_size_MHz": 4.18, "highest_NQR_line_MHz": 1.25}, "O2": {"Vzz_1e21_V_per_m2": 8.58, "asymmetry": 0.09, "isotope": "17O", "quadrupole_coupling_size_MHz": 5.31, "highest_NQR_line_MHz": 1.59}, "O3": {"Vzz_1e21_V_per_m2": 13.3, "asymmetry": 0.15, "isotope": "17O", "quadrupole_coupling_size_MHz": 8.25, "highest_NQR_line_MHz": 2.46}, "O4": {"Vzz_1e21_V_per_m2": 8.24, "asymmetry": 0.1, "isotope": "17O", "quadrupole_coupling_size_MHz": 5.1, "highest_NQR_line_MHz": 1.53}, "O5": {"Vzz_1e21_V_per_m2": 10.5, "asymmetry": 0.11, "isotope": "17O", "quadrupole_coupling_size_MHz": 6.49, "highest_NQR_line_MHz": 1.94}, "O6": {"Vzz_1e21_V_per_m2": 10.9, "asymmetry": 0.01, "isotope": "17O", "quadrupole_coupling_size_MHz": 6.75, "highest_NQR_line_MHz": 2.02}, "O7": {"Vzz_1e21_V_per_m2": 9.92, "asymmetry": 0.15, "isotope": "17O", "quadrupole_coupling_size_MHz": 6.14, "highest_NQR_line_MHz": 1.83}, "O8": {"Vzz_1e21_V_per_m2": 9.95, "asymmetry": 0.04, "isotope": "17O", "quadrupole_coupling_size_MHz": 6.16, "highest_NQR_line_MHz": 1.85}}}, "structure": {"cell": {"a": 5.378, "b": 7.658, "c": 5.4, "beta": 90.1}, "sites": [["Ca", "1a", 0, 0, 0], ["Ca", "1a", 0.4845, 0, 0.4948], ["Ca", "1b", 0.506, 0.5, 0.4247], ["La", "1b", 0.9928, 0.5, 0.9355], ["Fe", "2c", 0.4959, 0.2434, 0.9608], ["Fe", "2c", 0.9943, 0.2437, 0.4616], ["O", "1a", 0.5665, 0, 0.9382], ["O", "1a", 0.915, 0, 0.4478], ["O", "1b", 0.0652, 0.5, 0.461], ["O", "1b", 0.4414, 0.5, 0.9752], ["O", "2c", 0.2041, 0.2148, 0.743], ["O", "2c", 0.2707, 0.2122, 0.2457], ["O", "2c", 0.7179, 0.2914, 0.674], ["O", "2c", 0.7793, 0.281, 0.1831]], "relaxed_in": "r²SCAN+U (U = 2.5 eV on Fe)", "starting_structure": "a guess, made by putting other elements into another crystal's structure, and relaxing or resizing it with learned potentials"}, "ground_state": {"method": "r²SCAN+U", "program": "dft", "energy_above_hull_meV_per_atom": 1, "magnetic_order": "antiferromagnetic", "kind_of_order_is_decided_in_this_method": false}, "notes_on_the_results": {"notes": ["At Ca1, Ca2, Ca3, Fe1, Fe2, O1, O2, O3, O4, O5, O6, O7 and O8, a coarser mesh of k-points may change the gradient by up to a quarter, or by 0.04 × 10²¹ V/m² where it is small.", "Where the asymmetry is near 1, Vzz's sign and axis say little.", "The remaining notes are on the crystal's structure and ground state.", "The magnetic order is undecided, since the lowest states are too close to rank with confidence.", "The electrons with a U may settle in several states, and this is the lowest that a search found in this cell.", "The crystal comes out as a metal with its U, which suits insulators: a U favours moments, and an order of charges or orbitals that would open a gap can be missed."]}, "run_times": {"this_property": ["r²SCAN+U single point with electric field gradients, 2 runs (40 atoms, spin-polarised): 3.2 min (120 k-points) and 4.4 min (240 k-points) on 16 vCPUs (Intel Xeon)."]}}